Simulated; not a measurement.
{"material": "Pm-3m NiAl(110) on Pnma HfSi(001)", "family": "joints between two conductors", "design": {"substrate": "HfSi", "film": "NiAl", "fit": 1}, "method": "One abrupt interface between two stoichiometric slabs in vacuum, at 0 K, with the film strained to the substrate. Indices are on the axes of each space group's standard setting. Each crystal was relaxed beforehand in r²SCAN+rVV10 in VASP. The learned potential PET-MAD ranked its faces and endings, and with D3 chose the arrangement, and but for magnetic metals and some other magnets set the film's thinning and inner displacements and each slab's far face, which DFT holds as they are. r²SCAN+rVV10 in our DFT code (PAW, 480 eV, dipole correction) relaxed up to 6 Å on each side of the interface, and the same atoms of each slab alone, for up to three pairs of endings. The values are those of the pair with the highest work of separation less the cost of its two cuts, which is the potential's less what the bare slabs gain in DFT.", "check_against_measurements": {"summary": "The works were compared with published values for 30 pairs. The 6 pairs of solid elements, whose values rest on estimated surface energies, were 0.27 J/m² off (root mean square), but the 24 of a metal on a carbide, nitride or boride, mostly measured as liquid drops and then raised by 28% (the median by which the solid metals' calculated surface energies exceed their liquids' measured surface tensions), were 1.3 J/m² too high on average, and their differences hardly beat predicting none (1.15 against 1.26 J/m²). The work functions of 41 faces, nearly all of elements, were 0.31 eV off, and 0.11 eV too low on average. Works between other compounds, and the distance, are unchecked. About a fifth of the library was added after this comparison: most of its magnets, ordered alloys and semimetals, every crystal of over 24 atoms, and those with Pr, Nd or a noble gas.", "properties": {"work of separation": {"bar": "missed, with an error in a change of 1.18 J/m², against a bar of 0.45 and 1.44 for predicting no change", "least_change_taken_as_resolved": "1.45 J/m²"}, "contact potential": {"bar": "missed, with an error in a change of 0.41 eV, against a bar of 0.30 and 0.82 for predicting no change", "least_change_taken_as_resolved": "0.45 eV"}}}, "warnings": ["Nothing tests how far the two crystals would react in time, or whether this interface could be grown. Other faces, endings or oxygen contents can give very different values."], "caution": "Some of these results are doubtful; see the notes after them.", "substrate": {"formula": "HfSi", "space_group": "Pnma", "lattice_lengths_A": [6.853, 3.761, 5.218], "face": "(001)", "cells_in_the_ending": 1, "outer_planes_before_relaxing": "HfSi, HfSi at 1.3 Å, HfSi at 2.6 Å", "on_the_relaxed_bare_face": "each element's outermost atom lies at a depth of 0.0 Å for Si and 0.1 Å for Hf", "bare_work_function_eV": 3.81}, "film": {"formula": "NiAl", "space_group": "Pm-3m", "lattice_lengths_A": [2.857, 2.857, 2.857], "face": "(110)", "cells_in_the_ending": 1, "outer_planes_before_relaxing": "NiAl, NiAl at 2.0 Å", "on_the_relaxed_bare_face": "each element's outermost atom lies at a depth of 0.0 Å for Al and 0.2 Å for Ni", "note": "The lattice lengths are the unstrained crystal's, and the bare levels the strained film's.", "bare_work_function_eV": 4.89}, "fit": "9 cells of NiAl(110) on 4 of HfSi(001), with [1-1-2] along [100], in 103.1 Å² and 188 atoms; the film is strained by +1.3% and −2.1% in the plane and +0.6% along its normal", "values": {"work_of_separation_J_per_m2": 2.63, "shortest_distance_across_A": 2.24, "contact_potential_eV": 1.08}, "standard_errors": {}, "definitions": {"work_of_separation_J_per_m2": "The energy to part the interface into two relaxed slabs, with the film still strained.", "shortest_distance_across_A": "The shortest distance between an atom of the substrate and one of the film.", "contact_potential_eV": "The film's work function less the substrate's, on the bare faces that join."}, "search": ["the learned potential PET-MAD, with D3's dispersion, relaxed 32 placings, and has a work of separation of 2.82 J/m² for this one", "HfSi ends, before relaxing and in one cell of its face, in HfSi, HfSi at 1.3 Å, HfSi at 2.6 Å", "NiAl ends, before relaxing and in one cell of its face, in NiAl, NiAl at 2.0 Å"], "other_endings": [], "bonding": "shortest distance across 2.24 Å (Ni–Si, the film's atom first); contacts within 1.17 times their covalent radii and 0.7 Å of both atoms' shortest: Ni–Si 7.8 per nm² at 2.24–2.63 Å, Al–Si 3.9 per nm² at 2.42–2.64 Å, Ni–Hf 6.8 per nm² at 2.51–3.18 Å, Al–Hf 8.7 per nm² at 2.64–3.25 Å", "structure": {"cell_A": [[0.0, 6.853, 0.0], [-15.043, 0.0, 0.0], [0.0, 0.0, 38.4]], "symbols": "Hf Si Si Hf Hf Si Si Hf Hf Si Si Hf Hf Si Si Hf Hf Si Si Hf Hf Si Si Hf Hf Si Si Hf Hf Si Si Hf Hf Si Si Hf Hf Si Si Hf Hf Si Si Hf Hf Si Si Hf Hf Si Si Hf Hf Si Si Hf Hf Si Si Hf Hf Si Si Hf Hf Si Si Hf Hf Si Si Hf Hf Si Si Hf Hf Si Si Hf Ni Al Ni Al Ni Al Ni Al Ni Al Ni Al Ni Al Ni Al Ni Al Ni Al Ni Al Ni Al Ni Al Ni Al Ni Al Ni Al Ni Al Ni Al Ni Al Ni Al Ni Al Ni Al Ni Al Ni Al Ni Al Ni Al Ni Al Ni Al Ni Al Ni Al Ni Al Ni Al Ni Al Ni Al Ni Al Ni Al Ni Al Ni Al Ni Al Ni Al Ni Al Ni Al Ni Al Ni Al Ni Al Ni Al Ni Al Ni Al Ni Al Ni Al Ni Al Ni Al Ni Al Ni Al", "substrate_atoms": 80, "positions_from_the_learned_potential_A": [[-10.34, 2.04, 7.39], [-8.46, 0.24, 7.28], [-8.46, 3.75, 8.31], [-10.34, 5.69, 8.53], [-8.46, 1.23, 9.87], [-10.34, 3.16, 9.89], [-10.34, 6.57, 11.08], [-8.46, 4.64, 11.12], [-10.34, 2.22, 12.44], [-8.46, 0.29, 12.51], [-8.46, 3.72, 13.67], [-10.34, 5.65, 13.74], [-8.46, 1.22, 15.06], [-10.34, 3.15, 15.13], [-10.33, 6.59, 16.25], [-8.47, 4.64, 16.36], [-10.32, 2.2, 17.71], [-8.43, 0.3, 17.84], [-8.53, 3.74, 18.93], [-10.42, 5.66, 18.77], [-6.58, 2.04, 7.39], [-4.7, 0.24, 7.28], [-4.7, 3.75, 8.31], [-6.58, 5.69, 8.53], [-4.7, 1.23, 9.87], [-6.58, 3.16, 9.89], [-6.58, 6.57, 11.08], [-4.7, 4.64, 11.12], [-6.58, 2.22, 12.44], [-4.7, 0.29, 12.51], [-4.7, 3.72, 13.67], [-6.58, 5.65, 13.74], [-4.72, 1.23, 15.02], [-6.59, 3.14, 15.15], [-6.6, 6.59, 16.29], [-4.7, 4.62, 16.33], [-6.6, 2.23, 17.82], [-4.71, 0.31, 17.59], [-4.56, 3.61, 18.86], [-6.46, 5.52, 18.87], [-2.82, 2.04, 7.39], [-0.94, 0.24, 7.28], [-0.94, 3.75, 8.31], [-2.82, 5.69, 8.53], [-0.94, 1.23, 9.87], [-2.82, 3.16, 9.89], [-2.82, 6.57, 11.08], [-0.94, 4.64, 11.12], [-2.82, 2.22, 12.44], [-0.94, 0.29, 12.51], [-0.94, 3.72, 13.67], [-2.82, 5.65, 13.74], [-0.92, 1.23, 15.02], [-2.82, 3.14, 15.1], [-2.81, 6.6, 16.2], [-0.93, 4.67, 16.31], [-2.76, 2.19, 17.64], [-0.93, 0.32, 17.7], [-1.03, 3.81, 18.84], [-2.84, 5.65, 18.69], [-14.11, 2.04, 7.39], [-12.22, 0.24, 7.28], [-12.22, 3.75, 8.31], [-14.1, 5.69, 8.53], [-12.22, 1.23, 9.87], [-14.1, 3.16, 9.89], [-14.1, 6.57, 11.08], [-12.22, 4.64, 11.12], [-14.1, 2.22, 12.44], [-12.22, 0.29, 12.51], [-12.22, 3.72, 13.67], [-14.1, 5.65, 13.74], [-12.22, 1.23, 15.04], [-14.1, 3.14, 15.16], [-14.1, 6.61, 16.26], [-12.23, 4.64, 16.37], [-14.15, 2.24, 17.87], [-12.24, 0.36, 17.68], [-12.22, 3.7, 18.99], [-14.08, 5.64, 18.77], [-3.18, 6.31, 30.98], [-2.34, 4.03, 31.12], [-1.51, 5.17, 28.99], [-4.01, 5.17, 29.05], [-3.18, 6.31, 27.02], [-2.34, 4.03, 27.01], [-1.52, 5.16, 24.98], [-4.01, 5.18, 25.0], [-3.14, 6.35, 23.03], [-2.37, 4.04, 22.88], [-1.38, 5.17, 20.88], [-4.18, 5.39, 21.03], [-1.51, 1.74, 30.98], [-0.67, 6.31, 31.12], [-14.88, 0.6, 28.99], [-2.34, 0.6, 29.05], [-1.51, 1.74, 27.02], [-0.67, 6.31, 27.01], [-14.85, 0.58, 24.99], [-2.33, 0.61, 25.0], [-1.56, 1.71, 22.91], [-0.67, 6.32, 22.98], [-14.82, 0.51, 20.89], [-2.36, 0.66, 20.82], [-4.85, 4.03, 30.98], [-4.01, 1.75, 31.12], [-3.18, 2.88, 28.99], [-5.69, 2.89, 29.05], [-4.85, 4.03, 27.02], [-4.01, 1.74, 27.01], [-3.2, 2.89, 24.92], [-5.68, 2.9, 25.0], [-4.86, 4.06, 22.99], [-4.02, 1.76, 22.78], [-3.02, 3.1, 20.6], [-5.7, 2.94, 20.96], [-8.19, 6.31, 30.98], [-7.36, 4.03, 31.12], [-6.52, 5.17, 28.99], [-9.03, 5.17, 29.05], [-8.19, 6.31, 27.02], [-7.36, 4.03, 27.01], [-6.53, 5.18, 25.03], [-9.04, 5.16, 24.99], [-8.16, 6.35, 23.02], [-7.42, 4.0, 23.1], [-6.57, 5.2, 21.33], [-8.93, 5.21, 21.05], [-6.52, 1.74, 30.98], [-5.69, 6.31, 31.12], [-4.85, 0.6, 28.99], [-7.36, 0.6, 29.05], [-6.52, 1.74, 27.02], [-5.69, 6.31, 27.01], [-4.82, 0.65, 24.99], [-7.35, 0.62, 25.02], [-6.54, 1.79, 22.99], [-5.65, 6.4, 23.07], [-4.54, 1.18, 19.64], [-7.19, 0.64, 20.83], [-9.86, 4.03, 30.98], [-9.03, 1.75, 31.12], [-8.19, 2.88, 28.99], [-10.7, 2.89, 29.05], [-9.86, 4.03, 27.02], [-9.03, 1.74, 27.01], [-8.22, 2.87, 25.02], [-10.72, 2.87, 24.97], [-9.91, 3.99, 22.93], [-9.04, 1.72, 22.93], [-8.09, 2.87, 21.03], [-10.58, 2.89, 20.79], [-13.21, 6.31, 30.98], [-12.37, 4.03, 31.12], [-11.54, 5.17, 28.99], [-14.04, 5.17, 29.05], [-13.21, 6.31, 27.02], [-12.37, 4.03, 27.01], [-11.52, 5.17, 24.99], [-14.04, 5.16, 24.99], [-13.1, 6.35, 23.05], [-12.37, 3.98, 23.02], [-11.64, 5.13, 20.99], [-14.03, 5.12, 21.34], [-11.54, 1.74, 30.98], [-10.7, 6.31, 31.12], [-9.87, 0.6, 28.99], [-12.37, 0.6, 29.05], [-11.54, 1.74, 27.02], [-10.7, 6.31, 27.01], [-9.84, 0.59, 24.96], [-12.33, 0.62, 25.0], [-11.53, 1.73, 22.83], [-10.67, 6.32, 22.92], [-9.89, 0.56, 20.85], [-12.35, 0.59, 20.6], [-14.88, 4.03, 30.98], [-14.04, 1.75, 31.12], [-13.21, 2.88, 28.99], [-0.67, 2.89, 29.05], [-14.88, 4.03, 27.02], [-14.04, 1.74, 27.01], [-13.24, 2.88, 25.0], [-0.71, 2.85, 25.01], [-14.96, 3.93, 23.06], [-14.03, 1.7, 22.94], [-13.18, 2.86, 20.93], [-0.56, 2.78, 20.99]], "relaxed_positions_A": [[-10.34, 2.04, 7.39], [-8.46, 0.24, 7.28], [-8.46, 3.75, 8.31], [-10.34, 5.69, 8.53], [-8.46, 1.23, 9.87], [-10.34, 3.16, 9.89], [-10.34, 6.57, 11.08], [-8.46, 4.64, 11.12], [-10.34, 2.22, 12.44], [-8.46, 0.29, 12.51], [-8.46, 3.72, 13.67], [-10.34, 5.65, 13.74], [-8.46, 1.2, 15.05], [-10.34, 3.13, 15.16], [-10.34, 6.59, 16.26], [-8.47, 4.63, 16.39], [-10.34, 2.21, 17.71], [-8.44, 0.31, 17.86], [-8.52, 3.69, 18.98], [-10.41, 5.64, 18.81], [-6.58, 2.04, 7.39], [-4.7, 0.24, 7.28], [-4.7, 3.75, 8.31], [-6.58, 5.69, 8.53], [-4.7, 1.23, 9.87], [-6.58, 3.16, 9.89], [-6.58, 6.57, 11.08], [-4.7, 4.64, 11.12], [-6.58, 2.22, 12.44], [-4.7, 0.29, 12.51], [-4.7, 3.72, 13.67], [-6.58, 5.65, 13.74], [-4.72, 1.21, 15.03], [-6.59, 3.12, 15.18], [-6.61, 6.58, 16.29], [-4.69, 4.61, 16.34], [-6.59, 2.23, 17.8], [-4.71, 0.29, 17.63], [-4.55, 3.59, 18.9], [-6.47, 5.5, 18.91], [-2.82, 2.04, 7.39], [-0.94, 0.24, 7.28], [-0.94, 3.75, 8.31], [-2.82, 5.69, 8.53], [-0.94, 1.23, 9.87], [-2.82, 3.16, 9.89], [-2.82, 6.57, 11.08], [-0.94, 4.64, 11.12], [-2.82, 2.22, 12.44], [-0.94, 0.29, 12.51], [-0.94, 3.72, 13.67], [-2.82, 5.65, 13.74], [-0.93, 1.21, 15.03], [-2.82, 3.13, 15.12], [-2.81, 6.59, 16.2], [-0.94, 4.66, 16.33], [-2.77, 2.19, 17.63], [-0.92, 0.32, 17.72], [-1.05, 3.76, 18.91], [-2.83, 5.63, 18.73], [-14.11, 2.04, 7.39], [-12.22, 0.24, 7.28], [-12.22, 3.75, 8.31], [-14.1, 5.69, 8.53], [-12.22, 1.23, 9.87], [-14.1, 3.16, 9.89], [-14.1, 6.57, 11.08], [-12.22, 4.64, 11.12], [-14.1, 2.22, 12.44], [-12.22, 0.29, 12.51], [-12.22, 3.72, 13.67], [-14.1, 5.65, 13.74], [-12.22, 1.21, 15.04], [-14.1, 3.13, 15.18], [-14.1, 6.6, 16.25], [-12.23, 4.64, 16.38], [-14.14, 2.25, 17.82], [-12.24, 0.34, 17.72], [-12.22, 3.69, 19.02], [-14.09, 5.61, 18.82], [-3.17, 6.31, 31.09], [-2.34, 4.03, 31.23], [-1.5, 5.17, 29.11], [-4.01, 5.17, 29.16], [-3.18, 6.31, 27.13], [-2.34, 4.03, 27.12], [-1.53, 5.16, 25.06], [-4.01, 5.19, 25.09], [-3.13, 6.34, 23.1], [-2.38, 4.02, 22.92], [-1.37, 5.16, 20.94], [-4.19, 5.39, 21.08], [-1.5, 1.74, 31.09], [-0.67, 6.31, 31.23], [-14.88, 0.6, 29.11], [-2.34, 0.6, 29.16], [-1.5, 1.74, 27.13], [-0.67, 6.31, 27.12], [-14.84, 0.59, 25.08], [-2.33, 0.62, 25.09], [-1.53, 1.7, 22.99], [-0.67, 6.3, 23.07], [-14.84, 0.5, 21.01], [-2.35, 0.65, 20.88], [-4.85, 4.03, 31.09], [-4.01, 1.75, 31.23], [-3.18, 2.88, 29.11], [-5.68, 2.89, 29.16], [-4.85, 4.03, 27.13], [-4.01, 1.74, 27.12], [-3.2, 2.89, 24.99], [-5.68, 2.9, 25.09], [-4.87, 4.07, 23.07], [-4.01, 1.76, 22.86], [-2.99, 3.11, 20.57], [-5.69, 2.92, 21.01], [-8.19, 6.31, 31.09], [-7.35, 4.03, 31.23], [-6.52, 5.17, 29.11], [-9.03, 5.17, 29.16], [-8.19, 6.31, 27.13], [-7.35, 4.03, 27.12], [-6.52, 5.18, 25.12], [-9.04, 5.15, 25.08], [-8.15, 6.35, 23.1], [-7.42, 4.0, 23.17], [-6.56, 5.19, 21.4], [-8.94, 5.21, 21.1], [-6.52, 1.74, 31.09], [-5.68, 6.31, 31.23], [-4.85, 0.6, 29.11], [-7.35, 0.6, 29.16], [-6.52, 1.74, 27.13], [-5.68, 6.31, 27.12], [-4.82, 0.66, 25.08], [-7.34, 0.61, 25.1], [-6.54, 1.78, 23.06], [-5.64, 6.4, 23.14], [-4.48, 1.17, 19.68], [-7.26, 0.62, 20.9], [-9.86, 4.03, 31.09], [-9.03, 1.75, 31.23], [-8.19, 2.88, 29.11], [-10.7, 2.89, 29.16], [-9.86, 4.03, 27.13], [-9.03, 1.74, 27.12], [-8.21, 2.85, 25.11], [-10.71, 2.87, 25.06], [-9.9, 3.98, 22.99], [-9.04, 1.72, 22.99], [-8.09, 2.89, 21.07], [-10.58, 2.88, 20.83], [-13.2, 6.31, 31.09], [-12.37, 4.03, 31.23], [-11.53, 5.17, 29.11], [-14.04, 5.17, 29.16], [-13.2, 6.31, 27.13], [-12.37, 4.03, 27.12], [-11.52, 5.17, 25.08], [-14.04, 5.16, 25.08], [-13.1, 6.36, 23.13], [-12.36, 3.98, 23.09], [-11.64, 5.12, 21.05], [-14.03, 5.12, 21.41], [-11.53, 1.74, 31.09], [-10.7, 6.31, 31.23], [-9.86, 0.6, 29.11], [-12.37, 0.6, 29.16], [-11.53, 1.74, 27.13], [-10.7, 6.31, 27.12], [-9.82, 0.59, 25.06], [-12.33, 0.62, 25.09], [-11.53, 1.73, 22.91], [-10.67, 6.31, 23.01], [-9.94, 0.54, 20.95], [-12.38, 0.57, 20.69], [-14.88, 4.03, 31.09], [-14.04, 1.75, 31.23], [-13.21, 2.88, 29.11], [-0.67, 2.89, 29.16], [-14.88, 4.03, 27.13], [-14.04, 1.74, 27.12], [-13.22, 2.87, 25.08], [-0.7, 2.85, 25.1], [-14.98, 3.93, 23.13], [-14.01, 1.7, 23.01], [-13.16, 2.88, 20.96], [-0.54, 2.78, 21.06]], "largest_force_eV_per_A": 0.018}, "notes_on_the_results": {"warnings": ["The joined cell has rearranged, moving an atom of Ni in NiAl by 1.5 Å, and another search could end elsewhere."]}, "run_times": ["structure search with the learned potential PET-MAD and D3 (188 atoms): 239 s on 16 vCPUs (AMD EPYC).", "r²SCAN+rVV10 relaxation of a slab in our DFT code, 3 runs (80 to 188 atoms): 82 to 464 s each on 16 vCPUs (AMD EPYC).", "r²SCAN+rVV10 single point of a slab in our DFT code, 3 runs (80 to 188 atoms): 67 to 671 s each on 16 vCPUs (AMD EPYC)."]}